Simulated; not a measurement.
{"formula": "Y3Pt2Sn3", "space_group": "P-62m", "property": "plasma frequency and Fermi velocity", "method": {"name": "r²SCAN", "program": "The DFT code and BoltzTraP2 26.3.1", "known_error": "In our tests on 28 metals, its plasma frequencies missed the measured ones by 13% in the median and were mostly too high, most of all in the magnets Fe and FeSn, at 1.7 and 2.6 times the measured."}, "notes": ["BoltzTraP2 interpolated the bands from 120 irreducible k-points. The sums over the Fermi surface are at 300 K, without spin–orbit coupling. The plasma frequency is Drude's, unscreened. All electrons are taken to have one mean free path λ, which isn't calculated. Correlations that make electrons heavier are left out."], "structure": {"cell": {"a": 7.6, "c": 3.754}, "sites": [["Y", "3f", 0.4037, 0, 0], ["Pt", "2d", "1/3", "2/3", 0.5], ["Sn", "3g", 0.7508, 0, 0.5]], "relaxed_in": "r²SCAN", "starting_structure": "a calculated one from the Alexandria database"}, "values": {"plasma_frequency_eV": 4.55, "rms_fermi_velocity_1e5_m_per_s": 6.75, "resistivity_times_mean_free_path_1e-16_ohm_m2": 16.5, "lowest_plasma_frequency_eV": 3.57, "highest_plasma_frequency_eV": 6.05, "resistivity_times_mean_free_path_along_best_axis_1e-16_ohm_m2": 9.96, "resistivity_times_mean_free_path_along_worst_axis_1e-16_ohm_m2": 24.5}, "ground_state": {"method": "r²SCAN", "program": "dft", "energy_above_hull_meV_per_atom": 67, "magnetic_order": "none"}, "notes_on_the_results": {"notes": ["The plasma frequency is 3.57 eV in the ab plane and 6.05 along c, with a root mean square of 4.55. On their own k-mesh, these sums have 0.41 states per eV and atom at the Fermi level.", "The resistivity times λ is 24.5 × 10⁻¹⁶ Ω m² in the ab plane and 9.96 along c, with a harmonic mean of 16.5."]}, "run_times": {"this_property": ["r²SCAN single point with band energies, 2 runs (8 atoms, 297 k-points): 17 s (bands at 49 k-points) and 66 s (bands at 120 k-points) on 4 vCPUs.", "r²SCAN single point with band energies (8 atoms, 297 k-points, bands at 320 k-points): 16 s on 16 vCPUs (AMD EPYC).", "BoltzTraP2, band interpolation and Boltzmann transport, 2 runs (8 atoms, 7 bands): 8 s (120 irreducible k-points) and 10 s (49 irreducible k-points) on 4 vCPUs (AMD EPYC).", "Together these used 11 vCPU-minutes."]}}